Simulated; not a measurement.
{"formula": "C12H8FeN10", "space_group": "C2/m", "property": "Seebeck coefficient against doping and temperature", "of": {"carriers": "electrons"}, "method": {"name": "Boltzmann equation at a constant relaxation time, on HSE06's bands with spin–orbit coupling, as our own script fitted them to its levels and r²SCAN's", "program": "The DFT code and BoltzTraP2 26.3.1", "known_error": "In our only tests with gaps over 1 eV in r²SCAN, on three oxides and TiCoSb, whose gaps reach 2.2 eV, it fell short of all 14 measured coefficients, typically by a third."}, "notes": ["BoltzTraP2 interpolated the bands from 220 k-points that symmetry leaves distinct, and misses further points near the edges by about 4 meV.", "Each mass is that of one parabolic band with as many electrons and the same conductivity or Seebeck coefficient.", "The values without an axis are for grains of all orientations side by side. In so low a symmetry the axes are the conductivity's principal ones, which are found anew at each doping and temperature.", "While one sign of carrier conducts, the coefficient depends on how the relaxation time changes with energy, and not on its length. The second set of values has scattering in proportion to the density of states, which in doped crystals missed measurements by more, nearly always falling short, and sometimes had the wrong sign.", "The highest power factor is sought among the dopings of 10¹⁷ to 10²¹ per cm³ that give the coefficient the carriers' own sign, and leave the Fermi level within 0.5 eV of the gap.", "Doping only moves the Fermi level in the static crystal's bands, which is crude at 10²¹ per cm³. Phonon drag and polarons are left out, and whether the crystal can be so doped or so heated isn't calculated.", "The remaining notes are on the crystal's structure and ground state.", "The gap in r²SCAN+rVV10 is typically 20 to 30% too narrow, by our tests."], "caution": "Some of these results are doubtful; see the notes after them.", "values": {"net_doping_per_cm3": [1e+18, 1e+19, 1e+20, 1e+21], "seebeck_coefficient_microvolt_per_K": {"300 K": [-702, -504, -306, -114], "600 K": [-746, -548, -349, -146], "900 K": [-767, -568, -370, -166]}, "seebeck_coefficient_with_scattering_by_density_of_states_microvolt_per_K": {"300 K": [-659, -460, -265, -96], "600 K": [-738, -540, -342, -150], "900 K": [-771, -573, -375, -177]}, "seebeck_coefficient_by_axis_microvolt_per_K": {"best conducting": {"300 K": [-699, -500, -303, -113], "600 K": [-743, -545, -346, -142], "900 K": [-761, -562, -363, -159]}, "second": {"300 K": [-702, -504, -306, -113], "600 K": [-752, -553, -355, -154], "900 K": [-782, -584, -385, -186]}, "third": {"300 K": [-722, -524, -326, -129], "600 K": [-754, -555, -356, -149], "900 K": [-764, -566, -366, -159]}}, "conductivity_over_relaxation_time_1e18_per_ohm_m_s": {"300 K": [0.0051, 0.05, 0.5, 4.1], "600 K": [0.0034, 0.034, 0.34, 2.9], "900 K": [0.0025, 0.025, 0.25, 2.2]}, "conductivity_over_relaxation_time_by_axis_1e18_per_ohm_m_s": {"best conducting": {"300 K": [0.0099, 0.099, 0.96, 7.9], "600 K": [0.0065, 0.065, 0.64, 5.5], "900 K": [0.0047, 0.047, 0.47, 4.1]}, "second": {"300 K": [0.0039, 0.038, 0.38, 3.2], "600 K": [0.0026, 0.026, 0.26, 2.2], "900 K": [0.002, 0.02, 0.2, 1.8]}, "third": {"300 K": [0.0014, 0.014, 0.14, 1.3], "600 K": [0.0011, 0.011, 0.11, 0.97], "900 K": [0.00082, 0.0082, 0.081, 0.72]}}, "fermi_level_above_the_conduction_band_bottom_eV": {"300 K": [-0.16, -0.1, -0.04, 0.04], "600 K": [-0.36, -0.25, -0.12, 0.01], "900 K": [-0.58, -0.4, -0.23, -0.03]}, "conductivity_mass_in_electron_masses": {"300 K": [5.6, 5.6, 5.7, 6.8], "600 K": [8.3, 8.3, 8.4, 9.7], "900 K": [11, 11, 11, 13]}, "seebeck_mass_in_electron_masses": {"300 K": [5.0, 5.0, 5.0, 4.2], "600 K": [3.5, 3.5, 3.5, 2.9], "900 K": [2.8, 2.8, 2.7, 2.4]}, "highest_power_factor_over_relaxation_time_1e10_W_per_m_K2_s": {"300 K": 6.7, "600 K": 6.9, "900 K": 6.4}, "doping_at_that_power_factor_per_cm3": {"300 K": 4e+20, "600 K": 6e+20, "900 K": 7e+20}, "seebeck_coefficient_at_that_power_factor_microvolt_per_K": {"300 K": -181, "600 K": -195, "900 K": -198}, "gap_of_these_bands_eV": 2.9}, "structure": {"cell": {"a": 16.373, "b": 7.068, "c": 6.186, "beta": 106.56}, "sites": [["Fe", "2a", 0, 0, 0], ["C", "4i", 0.1249, 0, 0.7529], ["C", "4i", 0.2048, 0, 0.7173], ["C", "4i", 0.2586, 0, 0.1149], ["C", "4i", 0.2746, 0, 0.9059], ["C", "8j", 0.0541, 0.3427, 0.3058], ["N", "4i", 0.114, 0, 0.9596], ["N", "4i", 0.1809, 0, 0.1418], ["N", "4i", 0.4187, 0, 0.5894], ["N", "8j", 0.0336, 0.1967, 0.2207], ["H", "4i", 0.0673, 0, 0.6141], ["H", "4i", 0.2092, 0, 0.5454], ["H", "4i", 0.3101, 0, 0.2708], ["H", "4i", 0.3393, 0, 0.895]], "relaxed_in": "r²SCAN+rVV10", "starting_structure": "a measured one from the Crystallography Open Database"}, "ground_state": {"method": "r²SCAN+rVV10", "program": "dft", "energy_above_hull_meV_per_atom": 322, "magnetic_order": "none"}, "notes_on_the_results": {"notes": ["The electrons are so heavy that they may hop rather than move in bands, which the calculation assumes.", "The bands are r²SCAN's, corrected by a fit to HSE06's own levels at 36 k-points. Near the edges the fit misses a point that is left out of it by about 6 meV, on average.", "The bands have a gap of 2.90 eV, against a gap of 1.59 eV in r²SCAN with spin–orbit coupling.", "Within 0.3 eV of their bottom, the conduction bands have minima at Γ (one valley) and at the zone-boundary point k = (0.5, 0.5, 0) (one valley, 0.24 eV higher). Here k is in the reciprocal axes of the conventional cell. Valleys with a barrier of under 15 meV between them count as one.", "The remaining notes are on the crystal's structure and ground state.", "Its volume ends 12% smaller than in the measured structure from which it began. The calculation leaves out thermal and zero-point expansion.", "An atom of Fe has a shortest bond of 1.92 Å, against 2.15 in the starting structure. So it may have ended in a lower spin state than the real crystal's, and then the structure, moments and gap aren't the real one's."]}, "run_times": {"this_property": ["r²SCAN single point (31 atoms, 32 k-points): 13 s on 4 vCPUs (AMD EPYC).", "r²SCAN single point (31 atoms, 120 k-points): 10 s on 16 vCPUs (AMD EPYC).", "r²SCAN single point with band energies, 3 runs (31 atoms, 32 k-points): from 6 s (bands at 10 k-points) to 10 s (bands at 68 k-points) on 16 vCPUs (AMD EPYC), summing to 23 s.", "r²SCAN+SOC single point with band energies, 5 runs (31 atoms, 32 k-points): from 18 s (bands at 6 k-points) to 45 s (bands at 89 k-points) on 16 vCPUs (AMD EPYC), summing to 2.6 min.", "Gaussian-process model of a hybrid's correction to the bands, 3 runs: 1 s each on 4 vCPUs (Intel Xeon), summing to 3 s.", "HSE06+SOC single point with band energies, 2 runs (31 atoms, 15 k-points, light settings): 1.9 min (bands at 12 k-points) and 2.2 min (bands at 18 k-points) on 16 vCPUs (AMD EPYC).", "BoltzTraP2, band interpolation and Boltzmann transport (31 atoms, 7 bands, 220 irreducible k-points): 3 s on 4 vCPUs (Intel Xeon).", "BoltzTraP2, band interpolation and search for valleys (31 atoms, 7 bands, 220 irreducible k-points): 2 s on 4 vCPUs (Intel Xeon).", "Together these used 2.0 vCPU-hours."]}}